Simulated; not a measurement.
{"formula": "C28H28P6", "space_group": "P-1", "property": "relaxed structure and formation energy", "method": {"name": "r²SCAN+rVV10", "program": "dft", "known_error": "On molecular and organic crystals with hydrogen in our tests, none with a Hubbard U, it put 14 formation energies 0.1 eV per atom below their measured enthalpies, and made volumes 5% too small, on average. Its competing phases and elements may have used any of our builds. Put on one zero, their energies agreed within 0.13 meV per atom in nine of ten, but about one magnetic run in fifty ended in another state."}, "notes": ["The hull is built from a list of measured and predicted phases of these elements, in the same method. Most of those were relaxed by a learned potential and then loosely by DFT, which in a few left the potential's cell as it was.", "The formation energy leaves out zero-point energy, which matters with so much hydrogen.", "The cohesive energy is relative to free atoms, and not to free molecules.", "An organic compound can lie far above the hull and still keep, since its bonds change only over high barriers.", "The groups are judged by their atoms' distances, and leave out bonds to metals.", "A label such as C1 counts that element's sites, in the structure's order.", "Our list of phases has no other structure of this formula, so none was compared.", "In a crystal of molecules, the gap in r²SCAN+rVV10 was typically 35 to 45% narrower than by G₀W₀ in our tests."], "values": {"formation_energy_eV_per_atom": -0.004, "energy_above_hull_meV_per_atom": 142, "cohesive_energy_eV_per_atom": 4.88, "band_gap_eV": 3.15, "gap_is_direct": false, "least_direct_gap_eV": 3.16, "density_g_per_cm3": 1.4, "volume_Å3_per_atom": 10.53, "magnetic_order": "none", "covalent_groups_of_non_metals_per_formula_unit": {"C28H28P6": 1}, "dimensions_of_bonding": 0, "is_polar": false, "nearest_neighbours_Å": {"C–H": 1.08, "C–C": 1.39, "C–P": 1.83, "P–P": 2.21}, "neighbours": {"C1, C3, C4, C5, C6, C7, C9, C10, C11 and C13": "1 H at 1.08 to 1.09 Å and 2 C at 1.39 to 1.40 Å (C–C–C 119 to 121°)", "C2 and C8": "2 C at 1.40 Å (119° apart) and 1 P at 1.83 Å", "C12 and C14": "2 H at 1.09 to 1.10 Å (106 to 107° apart), 1 C at 1.52 Å and 1 P at 1.86 to 1.87 Å (C–C–P 111 to 113°)", "H1, H2, H3, H4, H5, H6, H7, H8, H9, H10, H11, H12, H13 and H14": "1 C at 1.08 to 1.10 Å", "P1 and P3": "2 C at 1.83 to 1.87 Å (102 to 103° apart) and 1 P at 2.21 to 2.24 Å", "P2": "3 P (1 at 2.21 and 2 at 2.24 Å)"}, "lowest_mixture_of_other_formulas": [{"formula": "CH4", "space_group": "I-43m", "share_of_atoms": 0.565, "formation_energy_eV_per_atom": -0.258, "structure_is_from": "the Materials Project"}, {"formula": "C", "share_of_atoms": 0.339}, {"formula": "P", "share_of_atoms": 0.097}], "energy_above_that_mixture_meV_per_atom": 142}, "structure": {"cell": {"a": 7.84, "b": 9.343, "c": 9.648, "alpha": 97.13, "beta": 102.44, "gamma": 105.36}, "sites": [["C", "2i", 0.0101, 0.2458, 0.3705], ["C", "2i", 0.0393, 0.7209, 0.2499], ["C", "2i", 0.0526, 0.432, 0.8097], ["C", "2i", 0.0639, 0.1785, 0.7402], ["C", "2i", 0.0545, 0.8495, 0.926], ["C", "2i", 0.1239, 0.1989, 0.1612], ["C", "2i", 0.1553, 0.2459, 0.3095], ["C", "2i", 0.1697, 0.8012, 0.7166], ["C", "2i", 0.2001, 0.8496, 0.8654], ["C", "2i", 0.2428, 0.4825, 0.8559], ["C", "2i", 0.2539, 0.2297, 0.7869], ["C", "2i", 0.2926, 0.622, 0.5152], ["C", "2i", 0.3441, 0.3819, 0.8443], ["C", "2i", 0.3597, 0.6427, 0.3801], ["H", "2i", 0.0041, 0.9406, 0.3051], ["H", "2i", 0.0227, 0.487, 0.179], ["H", "2i", 0.0374, 0.2805, 0.4867], ["H", "2i", 0.0807, 0.8877, 0.0411], ["H", "2i", 0.1433, 0.5785, 0.4868], ["H", "2i", 0.2378, 0.198, 0.1145], ["H", "2i", 0.294, 0.2807, 0.3781], ["H", "2i", 0.3116, 0.6015, 0.9007], ["H", "2i", 0.3122, 0.5364, 0.3012], ["H", "2i", 0.3316, 0.1503, 0.7777], ["H", "2i", 0.3389, 0.8867, 0.9346], ["H", "2i", 0.3453, 0.5397, 0.5686], ["H", "2i", 0.4923, 0.4219, 0.8799], ["H", "2i", 0.5095, 0.6787, 0.4047], ["P", "2i", 0.2897, 0.7913, 0.2923], ["P", "2i", 0.35, 0.9591, 0.4926], ["P", "2i", 0.3719, 0.8035, 0.6494]], "relaxed_in": "r²SCAN+rVV10", "before_relaxation": {"source": "a measured one from the Crystallography Open Database", "space_group": "P-1", "cell": {"a": 7.883, "b": 9.52, "c": 9.84, "alpha": 96.95, "beta": 102.1, "gamma": 106.32}, "sites": [["C", "2i", 0.0052, 0.2395, 0.366], ["C", "2i", 0.0434, 0.7214, 0.253], ["C", "2i", 0.0501, 0.4286, 0.8073], ["C", "2i", 0.059, 0.1809, 0.7373], ["C", "2i", 0.0642, 0.8475, 0.9248], ["C", "2i", 0.1129, 0.1979, 0.1581], ["C", "2i", 0.1476, 0.241, 0.3032], ["C", "2i", 0.1749, 0.8045, 0.7168], ["C", "2i", 0.208, 0.8488, 0.8631], ["C", "2i", 0.2394, 0.4785, 0.8538], ["C", "2i", 0.248, 0.2322, 0.7843], ["C", "2i", 0.2902, 0.6268, 0.5173], ["C", "2i", 0.3387, 0.3808, 0.8421], ["C", "2i", 0.359, 0.6462, 0.3851], ["H", "2i", 0.0018, 0.9218, 0.302], ["H", "2i", 0.0165, 0.5032, 0.1834], ["H", "2i", 0.0303, 0.2685, 0.4658], ["H", "2i", 0.0882, 0.878, 0.0243], ["H", "2i", 0.1548, 0.591, 0.4907], ["H", "2i", 0.211, 0.1995, 0.1157], ["H", "2i", 0.2697, 0.2718, 0.3602], ["H", "2i", 0.3014, 0.5808, 0.894], ["H", "2i", 0.3091, 0.5501, 0.3169], ["H", "2i", 0.3156, 0.1645, 0.7767], ["H", "2i", 0.3296, 0.88, 0.921], ["H", "2i", 0.3334, 0.5509, 0.5616], ["H", "2i", 0.4684, 0.4158, 0.8737], ["H", "2i", 0.4939, 0.6724, 0.4112], ["P", "2i", 0.2942, 0.7922, 0.2977], ["P", "2i", 0.3505, 0.9574, 0.4927], ["P", "2i", 0.3739, 0.8068, 0.6472]]}}, "measured": ["Measured at 153 K: a = 7.883 Å, b = 9.520 Å, c = 9.840 Å, α = 96.95°, β = 102.10° and γ = 106.32° (Journal of the American Chemical Society, 2012; COD 4118624). The relaxed volume is 4.0% smaller. In the measured cell, the relaxed fractional coordinates put every atom but H within 0.09 Å of its measured place, and every H within 0.22 Å. A measured place of H is often rough, above all where it was found with X-rays, which hardly see H and put it too near the atom that it is bonded to."], "notes_on_the_results": {"notes": ["DFT reaches this structure both by itself and after a learned potential has taken the relaxation's first steps. No distortion of lower symmetry was looked for, except any that an order of spins or orbitals brings, so the crystal may be unstable against one.", "The strongest bonds, judged by their lengths, form separate C₂₈H₂₈P₆ groups, and the shortest contact between those is H–H at 2.24 Å. Between atoms other than H it is C–C at 3.39 Å.", "The formation energy is relative to graphite, H₂ molecules and black P (measured enthalpies usually start from red P or else from white P, which lies higher).", "No moments survive from a start with parallel spins.", "The band gap is indirect, from the zone-boundary point k = (0, 0.5, 0) to the zone-boundary point k = (0.5, 0, −0.5). The least direct gap lies at the zone-boundary point k = (0.5, 0, −0.5). Here k is in the reciprocal axes of the conventional cell."]}, "run_times": {"relaxation_and_ground_state": ["The learned potential PET-MAD, first guess at the structure, which DFT may not use (62 atoms): 33 s on 4 vCPUs (AMD EPYC).", "r²SCAN+rVV10 single point, 2 runs (62 atoms, 18 k-points, spin-polarised): 15 to 16 s each on 16 vCPUs (AMD EPYC).", "r²SCAN+rVV10 relaxation, 4 runs (62 atoms): from 16 s (12 k-points, 9 steps) to 31 s (18 k-points, 11 steps) on 16 vCPUs (AMD EPYC), summing to 95 s.", "r²SCAN+rVV10 single point with band energies, 3 runs (62 atoms, 18 k-points): from 11 s (bands at 15 k-points) to 29 s (bands at 78 k-points) on 16 vCPUs (AMD EPYC), summing to 53 s.", "Together these used 50 vCPU-minutes."]}}